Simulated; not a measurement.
{"formula": "Na5CoH8", "space_group": "Cmmm", "property": "refractive index and optical absorption", "method": {"name": "r²SCAN by independent particles, moved to HSE06's gap, without excitons, local fields, phonons or spin–orbit coupling", "program": "dft"}, "notes": ["The onsets share the error of HSE06's gap. In our tests on eight compounds of Cr, Fe, Co or Ni without moments, HSE06's gap was always wider than the measured one, by 0.5 to 2.3 eV, about as much as it lay above plain r²SCAN's.", "Coordinates of k are in the reciprocal axes of the conventional cell.", "The remaining notes are on the crystal's structure and ground state.", "The gap in r²SCAN is typically 20 to 30% too narrow, by our tests."], "caution": "Some of these results are doubtful; see the notes after them.", "values": {"refractive_index_at_long_wavelengths": 1.61, "electronic_permittivity": 2.58, "refractive_index_at_589_nm": 1.64, "refractive_index_at_589_nm_by_polarisation": {"along a": 1.64, "along b": 1.62, "along c": 1.64}, "birefringence_at_long_wavelengths": 0.018, "birefringence_at_589_nm": 0.021, "abbe_number": 28, "onset_of_direct_absorption_at_1_per_μm_eV": 4.91, "onset_above_band_gap_eV": 0.91, "onset_of_direct_absorption_at_10_per_μm_eV": 5.95, "direct_absorption_at_589_nm_per_μm": 0, "efficiency_of_an_ideal_solar_cell_0.5_μm_thick_by_direct_absorption_percent": 0.0}, "structure": {"cell": {"a": 6.552, "b": 8.619, "c": 6.416}, "sites": [["Na", "2a", 0, 0, 0], ["Na", "8m", 0.25, 0.25, 0.2604], ["Co", "2d", 0, 0, 0.5], ["H", "4i", 0, 0.2616, 0], ["H", "4j", 0, 0.1801, 0.5], ["H", "8o", 0.1683, 0, 0.3306]], "relaxed_in": "r²SCAN", "starting_structure": "a calculated one, made by putting other elements into a structure from the Materials Project or the Crystallography Open Database and relaxing it with the learned potential PET-OMat"}, "ground_state": {"method": "r²SCAN", "program": "dft", "energy_above_hull_meV_per_atom": 49, "magnetic_order": "none"}, "notes_on_the_results": {"notes": ["The shift to HSE06's gap, of 1.72 eV, is probably set by d or f levels. It would then be false for the other transitions, and this spectrum far from the real one.", "Every transition is moved up by 1.72 eV, which makes the least direct gap 4.25 eV, as in HSE06. The band gap in HSE06 is 4.01 eV, and without phonons nothing is absorbed between the two.", "The transition across r²SCAN's least direct gap, at the zone-boundary point k = (0, 1, 0), is forbidden or nearly so: its Kane energy 2|p|²/m is under 0.01 eV. The first transition at that point whose mean Kane energy is 1 eV or more lies 1.99 eV higher.", "Direct absorption that is under 1 per μm, but can still matter in a thick piece, begins at the least direct gap of 4.25 eV.", "The polarisations' onsets lie close together: their spread, from where one reaches 1 per μm to where all do, is 0.07 eV.", "Up to 11 eV, the mean ε₂, smoothed by 0.1 eV, has peaks of 5.4 at 7.7 eV and 3.3 at 9.2 eV.", "If this gap lies between the filled and the empty d levels of Co, HSE06 may overstate it, since in pyrite it sets such levels over 1 eV farther apart than GW does (Zhang and Jiang, 2021, Front. Chem. 9, 747972). The onsets would then be too high, and the index too low."], "on_the_method": {"known_error": "In our test on pyrite, in which so large a shift was set by d levels, this method put the edge of absorption over 1 eV too high."}}, "run_times": {"this_property": ["HSE06 single point with band energies (14 atoms, 64 k-points, bands at 2 k-points): 19 s on 16 vCPUs (Intel Xeon).", "r²SCAN single point with independent-particle optics (14 atoms, 108 k-points, 81 bands, k·p interpolation between the k-points): 76 s on 4 vCPUs (Intel Xeon).", "r²SCAN single point with independent-particle optics (14 atoms, 108 k-points, 1 k-point for the optics, 27 empty bands): 20 s on 4 vCPUs (Intel Xeon).", "Together these used 11 vCPU-minutes."]}}